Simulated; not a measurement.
{"formula": "Ca2RhIrZn", "space_group": "Imm2", "property": "magnetic moments under pressure", "method": {"name": "r²SCAN, from cells of slightly less and more volume with the shape and atoms relaxed, at 0 K", "program": "dft", "known_error": "In our tests of r²SCAN on three strongly magnetic metals, the net moment's fall with pressure was within 12% of the measured one in two of them, but three times too small in YFe₂, and in 29 crystals whose d ln m/d ln V was 1 or more, another meta-GGA found no magnetic order in half, and typically differed by a factor of two in the rest."}, "notes": ["The values leave out spin–orbit coupling.", "The remaining notes are on the crystal's structure and ground state.", "The magnetic orders were compared without spin–orbit coupling, which is strong on Rh, and can change which is lowest."], "caution": "The crystal's structure or ground state is in some doubt; see the notes after the results.", "values": {"log_moment_slope_with_log_volume": 5.31, "hydrostatic_bulk_modulus_GPa": 81.2}, "structure": {"cell": {"a": 4.246, "b": 8.829, "c": 5.417}, "sites": [["Ca", "4d", 0, 0.3014, 0], ["Rh", "2a", 0, 0, 0.2654], ["Ir", "2a", 0, 0, 0.7375], ["Zn", "2b", 0, 0.5, 0.4977]], "relaxed_in": "r²SCAN", "starting_structure": "a calculated one from the Open Quantum Materials Database"}, "ground_state": {"method": "r²SCAN", "program": "dft", "energy_above_hull_meV_per_atom": 24, "magnetic_order": "ferromagnetic", "kind_of_order_is_decided_in_this_method": false}, "notes_on_the_results": {"notes": ["With 2% less and more volume (steps of 0.02 in ln V), and the shape and atoms relaxed, in the same magnetic order, the pressure changes by +1.69 and −1.56 GPa, which is a bulk modulus of 81.2 GPa. Each 1% of volume changes a by 0.41%, b by 0.57% and c by 0.02%.", "The integral of the spin density's size, which is 0.16 μB per atom, changes by −10.72% when squeezed and by +10.53% when stretched, so d ln m/d ln V is 5.31. The net moment changes by −0.054 and +0.054 μB per formula unit.", "The remaining notes are on the crystal's structure and ground state.", "The magnetic order is undecided, since the lowest states are too close to rank with confidence. DFT often gives a metal weak moments that the real one lacks, so this one's may not be real.", "Spin–orbit coupling takes the ground state's density of states at the Fermi level from 0.47 to 0.60 per eV per atom.", "Spin–orbit coupling takes the ground state's largest spin moment from 0.31 to 0.11 μB."]}, "run_times": {"this_property": ["r²SCAN relaxation in a fixed cell, 6 runs (5 atoms, 864 k-points, spin-polarised): from 13 s to 38 s (both of those: 3 steps) on 16 vCPUs, summing to 2.5 min."]}}